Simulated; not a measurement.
{"material": "amorphous SiO₂/largely crystalline HfO₂ with an oxide layer of In", "family": "dipole layers between amorphous silica and largely crystalline hafnia", "design": {"dopant": "In", "codopant": null, "share": 50}, "added_cations_1e14_per_cm2": {"In": 7.26}, "method": "Learned potentials made this structure. NEP89 quenched the two films, and PET-MAD relaxed them, and then, with every mass set to 25 u, melted the middle of the stack at 5000 K, held it at 3200 K for 4.5 ps, cooled it to 1400 K in 9 ps and then to 100 K, and relaxed it. r²SCAN at 500 eV (PAW, Γ point, dipole correction) then relaxed it for up to 12 steps, towards 0.12 eV/Å. Atoms tagged 0 stayed where the potentials put them, and those tagged 2 moved as one body. The undoped stacks' and crystalline oxides' values were calculated beforehand in the DFT code, with the same PAW files. A threshold shift is the vacuum step of a blank, which is the same stack with a layer of HfO₂, less this stack's.", "check_against_measurements": "This method missed its check: for six elements, differences between mean shifts were 0.32 V off, where 0.25 was allowed and predicting no change gives 0.44. That supports a large change's direction, and not its size. The other quantities are unchecked. No measured shift was compared for In.", "limits": "There is no silicon channel, gate metal or fixed charge, and the layer was put at the interface by hand. The potentials have no explicit long-range electrostatics. PET-MAD's energies favour large dipoles more than r²SCAN's do, so it probably exaggerates differences between layers. The slab's free faces can set its gap. The melt's height is fixed by an assumed volume for each oxide, which the added thickness mostly repeats.", "note": "This is one small glass. Its step scatters from glass to glass by 0.6 to 1.2 V, depending on the layer, so only the mean of many is a prediction. A state's shares are as the DFT code divides it among the atoms, and another division would give other shares.", "zero_of_the_shifts": "The blank only adds HfO₂ to HfO₂, which should shift nothing, yet its vacuum step lies 0.26 ± 0.05 V from that of the stack with no layer, for an unknown cause. So the zero of these shifts is unsure by about that much, and those from the blank were mostly more negative than the measured ones. This layer's mean shift is negative from the blank and positive from the stack with no layer, so the calculation doesn't show which way it moves a threshold.", "threshold_shift_of_all_cells_V": {"mean": -0.026, "standard_error": 0.066, "cells": 124, "mean_from_the_stack_with_no_layer": 0.25}, "r2SCAN": {"vacuum_step_hafnia_less_silica_eV": -1.601, "slab_gap_eV": 3.233, "highest_filled_state_shares": {"O": 0.95, "Si": 0.0, "Hf": 0.02, "In": 0.03}, "lowest_empty_state_shares": {"O": 0.59, "Si": 0.02, "Hf": 0.06, "In": 0.32}, "threshold_shift_V": -0.24, "largest_force_left_eV_per_angstrom": 0.509, "dopants": {"In": {"effective_coordination_number": 4.71, "oxygen_bond_angstrom": 2.122, "share_of_its_oxygens_on_Si": 0.27, "share_of_its_oxygens_on_Hf": 0.65}}, "Si_O_Si_bridges": 43, "oxygens_on_one_Si": 9, "O_O_bonds": 0}, "structure_from_the_learned_potentials": {"cell_angstrom": [10.5, 10.5, 29.0], "elements": "O Si O Si O O Si Si O Si O Si O O O O Si O O O O Si Si O O O Si O O O O O Si O O O O Si O O O O Si O O Si Si Si O O O Si O O Si O O O O O O Si Si O O O O O Si Si Si Si O Hf O O Hf O O O Hf Hf O O O Hf O Hf O Hf O O Hf O O O O Hf O O O O O Hf Hf O O Hf Hf O O Hf Hf O Hf O O Hf O O O O O O O O Hf O Hf O Hf O O O O O O Hf O O O Hf Hf Hf O O In O O In In In In In O O In O O O O In O O", "tags": "00111000011111000101011110011001010101110110101111110011011000000000001111222222211212111121222212111111212122222222212111122221112212121111211111111111111111111111", "positions_angstrom": [[10.264, 2.8, 5.404], [2.263, 7.018, 6.949], [7.547, 4.411, 11.571], [6.814, 8.84, 12.041], [3.642, 7.36, 11.056], [3.798, 2.827, 8.194], [10.419, 5.594, 7.444], [8.931, 3.667, 5.913], [3.517, 6.931, 5.946], [7.504, 5.928, 11.033], [5.361, 1.6, 10.007], [3.936, 2.405, 9.788], [8.634, 7.466, 14.895], [4.293, 9.69, 10.31], [2.628, 7.058, 8.529], [5.298, 7.05, 7.77], [6.586, 6.3, 8.362], [6.442, 1.148, 14.261], [7.691, 7.498, 8.427], [8.941, 6.369, 10.417], [1.378, 5.684, 6.766], [7.826, 0.963, 13.521], [3.901, 8.854, 11.641], [9.014, 2.725, 9.966], [0.485, 0.346, 10.827], [4.754, 1.205, 6.252], [3.985, 2.627, 6.589], [6.837, 9.807, 10.725], [9.174, 1.144, 14.38], [5.816, 10.239, 8.223], [1.142, 0.468, 6.034], [7.199, 7.271, 11.958], [9.658, 3.0, 8.474], [2.896, 9.436, 12.728], [2.437, 2.69, 6.041], [1.171, 3.062, 10.951], [10.167, 6.987, 8.221], [7.63, 8.729, 14.922], [3.682, 3.721, 10.743], [5.288, 8.877, 12.562], [7.506, 3.908, 5.127], [1.33, 8.274, 10.461], [5.609, 10.487, 9.82], [3.308, 9.922, 7.344], [1.707, 1.458, 12.89], [5.055, 7.336, 6.182], [0.484, 9.536, 9.888], [9.069, 7.499, 9.259], [6.357, 5.843, 9.884], [9.638, 3.641, 12.628], [9.454, 8.97, 9.789], [2.228, 4.238, 11.371], [1.452, 8.335, 6.441], [1.031, 9.946, 8.441], [2.35, 7.051, 10.125], [2.831, 1.316, 10.276], [5.306, 8.948, 5.959], [1.81, 5.614, 10.627], [7.732, 9.583, 13.302], [5.923, 6.235, 5.317], [10.247, 4.506, 8.626], [1.723, 9.815, 7.019], [6.281, 4.722, 5.888], [6.855, 5.044, 7.377], [4.933, 3.802, 5.96], [8.547, 2.899, 7.296], [9.44, 5.187, 6.223], [0.447, 2.175, 7.889], [0.943, 2.064, 6.32], [4.836, 10.209, 6.917], [1.565, 1.482, 11.29], [8.596, 3.126, 11.53], [0.505, 5.302, 20.251], [0.757, 8.839, 17.89], [0.604, 6.386, 23.81], [0.599, 8.828, 23.871], [9.354, 2.44, 23.449], [2.35, 6.435, 21.851], [4.1, 6.385, 23.808], [2.351, 1.188, 21.867], [2.35, 7.681, 23.44], [4.034, 4.028, 18.367], [0.58, 5.016, 15.536], [9.35, 9.16, 22.058], [4.003, 0.76, 15.431], [5.853, 2.44, 23.449], [4.133, 0.001, 20.158], [5.79, 1.395, 19.674], [6.122, 8.228, 14.994], [2.251, 6.491, 19.746], [5.848, 6.439, 21.85], [9.341, 5.126, 17.799], [0.603, 5.022, 22.333], [2.351, 3.906, 22.052], [7.602, 8.828, 23.873], [0.601, 3.584, 23.868], [7.56, 10.43, 20.161], [9.351, 7.684, 23.442], [4.093, 2.563, 19.982], [4.015, 8.808, 16.512], [9.273, 10.314, 18.254], [7.556, 2.428, 19.726], [9.982, 2.305, 18.237], [9.366, 6.467, 19.688], [4.101, 10.274, 22.349], [0.635, 0.474, 20.223], [9.354, 6.436, 21.854], [9.793, 6.52, 16.198], [7.602, 10.276, 22.352], [5.853, 3.91, 22.054], [7.602, 1.142, 23.826], [2.352, 2.437, 23.449], [0.601, 10.274, 22.35], [9.355, 3.906, 22.05], [7.604, 5.022, 22.331], [0.604, 1.14, 23.826], [4.099, 8.826, 23.87], [9.252, 1.189, 19.758], [4.102, 1.14, 23.825], [5.907, 10.42, 18.149], [4.089, 5.225, 20.104], [7.682, 5.229, 20.154], [7.961, 9.817, 16.097], [5.852, 9.164, 22.062], [7.605, 3.585, 23.864], [5.852, 1.192, 21.867], [5.85, 7.682, 23.44], [4.258, 7.706, 19.974], [7.583, 9.107, 18.436], [7.646, 7.753, 19.908], [4.101, 5.022, 22.332], [2.35, 9.16, 22.058], [2.194, 5.05, 18.32], [9.352, 1.186, 21.868], [2.429, 10.324, 18.266], [7.599, 6.387, 23.804], [5.948, 7.765, 17.982], [2.507, 1.246, 19.734], [0.824, 7.616, 16.326], [0.462, 7.799, 19.702], [4.1, 3.583, 23.865], [9.446, 1.039, 16.434], [4.14, 9.054, 18.485], [5.924, 6.504, 19.714], [2.481, 7.817, 18.27], [3.689, 7.083, 14.452], [2.261, 1.041, 16.397], [5.886, 5.084, 18.201], [5.367, 2.481, 17.87], [0.547, 2.876, 13.793], [4.905, 6.886, 16.193], [2.505, 5.514, 14.811], [5.917, 1.283, 16.238], [0.701, 3.847, 17.475], [2.137, 4.382, 13.026], [3.964, 4.972, 16.329], [7.602, 3.823, 18.197], [0.585, 10.299, 16.417], [0.631, 2.358, 15.814], [9.17, 7.718, 17.818], [7.906, 1.725, 12.1], [3.987, 9.258, 14.487], [7.802, 2.267, 16.718], [2.416, 2.492, 18.006]]}, "structure_after_r2SCAN": {"cell_angstrom": [10.5, 10.5, 29.0], "elements": "O Si O Si O O Si Si O Si O Si O O O O Si O O O O Si Si O O O Si O O O O O Si O O O O Si O O O O Si O O Si Si Si O O O Si O O Si O O O O O O Si Si O O O O O Si Si Si Si O Hf O O Hf O O O Hf Hf O O O Hf O Hf O Hf O O Hf O O O O Hf O O O O O Hf Hf O O Hf Hf O O Hf Hf O Hf O O Hf O O O O O O O O Hf O Hf O Hf O O O O O O Hf O O O Hf Hf Hf O O In O O In In In In In O O In O O O O In O O", "tags": "00111000011111000101011110011001010101110110101111110011011000000000001111222222211212111121222212111111212122222222212111122221112212121111211111111111111111111111", "positions_angstrom": [[10.264, 2.8, 5.404], [2.263, 7.018, 6.949], [7.51, 4.351, 11.533], [6.754, 8.761, 11.975], [3.644, 7.307, 11.023], [3.798, 2.827, 8.194], [10.419, 5.594, 7.444], [8.931, 3.667, 5.913], [3.517, 6.931, 5.946], [7.473, 5.866, 11.001], [5.373, 1.57, 10.016], [3.961, 2.377, 9.763], [9.299, 7.64, 14.438], [4.284, 9.643, 10.248], [2.628, 7.058, 8.529], [5.298, 7.05, 7.77], [6.586, 6.3, 8.362], [6.496, 1.03, 14.016], [7.691, 7.498, 8.427], [8.911, 6.34, 10.406], [1.378, 5.684, 6.766], [7.889, 0.823, 13.307], [3.884, 8.813, 11.569], [9.021, 2.709, 9.933], [0.512, 0.328, 10.839], [4.754, 1.205, 6.252], [3.985, 2.627, 6.589], [6.806, 9.739, 10.678], [9.255, 0.956, 14.12], [5.816, 10.239, 8.223], [1.142, 0.468, 6.034], [7.105, 7.196, 11.903], [9.658, 3.0, 8.474], [2.793, 9.423, 12.547], [2.437, 2.69, 6.041], [1.204, 3.043, 10.933], [10.167, 6.987, 8.221], [7.996, 8.536, 14.626], [3.734, 3.715, 10.68], [5.245, 8.872, 12.547], [7.506, 3.908, 5.127], [1.318, 8.246, 10.45], [5.599, 10.461, 9.804], [3.308, 9.922, 7.344], [1.754, 1.493, 12.892], [5.055, 7.336, 6.182], [0.487, 9.525, 9.888], [9.067, 7.486, 9.262], [6.331, 5.793, 9.854], [9.594, 3.596, 12.586], [9.458, 8.954, 9.801], [2.284, 4.223, 11.268], [1.452, 8.335, 6.441], [1.031, 9.946, 8.441], [2.334, 7.032, 10.104], [2.855, 1.298, 10.267], [5.306, 8.948, 5.959], [1.794, 5.582, 10.55], [7.788, 9.477, 13.117], [5.923, 6.235, 5.317], [10.247, 4.506, 8.626], [1.723, 9.815, 7.019], [6.281, 4.722, 5.888], [6.855, 5.044, 7.377], [4.933, 3.802, 5.96], [8.547, 2.899, 7.296], [9.44, 5.187, 6.223], [0.447, 2.175, 7.889], [0.943, 2.064, 6.32], [4.836, 10.209, 6.917], [1.599, 1.456, 11.295], [8.577, 3.082, 11.476], [0.748, 5.144, 19.841], [1.004, 8.784, 17.537], [0.839, 6.24, 23.427], [0.834, 8.682, 23.489], [9.588, 2.294, 23.066], [2.584, 6.289, 21.469], [4.334, 6.239, 23.426], [2.586, 1.041, 21.485], [2.585, 7.535, 23.058], [4.257, 3.952, 17.994], [0.753, 4.895, 15.215], [9.585, 9.014, 21.676], [4.035, 0.771, 15.105], [6.088, 2.294, 23.066], [4.348, -0.12, 19.788], [5.994, 1.307, 19.338], [6.783, 7.546, 14.741], [2.51, 6.43, 19.363], [6.082, 6.293, 21.468], [9.541, 5.083, 17.454], [0.838, 4.876, 21.951], [2.586, 3.759, 21.669], [7.836, 8.682, 23.491], [0.836, 3.438, 23.485], [7.787, 10.286, 19.803], [9.585, 7.537, 23.059], [4.301, 2.458, 19.66], [4.534, 8.832, 16.142], [9.497, 10.228, 17.896], [7.737, 2.304, 19.395], [10.122, 2.304, 18.017], [9.607, 6.352, 19.314], [4.336, 10.128, 21.967], [0.866, 0.31, 19.822], [9.588, 6.289, 21.472], [10.052, 6.494, 15.834], [7.837, 10.13, 21.969], [6.087, 3.764, 21.672], [7.837, 0.996, 23.444], [2.586, 2.291, 23.067], [0.836, 10.128, 21.968], [9.59, 3.76, 21.667], [7.839, 4.876, 21.948], [0.839, 0.994, 23.443], [4.334, 8.68, 23.487], [9.46, 1.065, 19.42], [4.337, 0.994, 23.442], [6.157, 10.347, 17.814], [4.318, 5.109, 19.724], [7.932, 5.089, 19.787], [8.088, 9.636, 15.827], [6.087, 9.018, 21.679], [7.839, 3.438, 23.482], [6.086, 1.045, 21.485], [6.085, 7.536, 23.058], [4.492, 7.589, 19.627], [7.819, 8.996, 18.07], [7.914, 7.609, 19.527], [4.336, 4.875, 21.95], [2.585, 9.014, 21.676], [2.44, 5.053, 17.888], [9.587, 1.04, 21.486], [2.693, 10.283, 17.848], [7.834, 6.241, 23.422], [6.178, 7.667, 17.68], [2.727, 1.147, 19.372], [1.162, 7.456, 16.047], [0.72, 7.67, 19.322], [4.335, 3.437, 23.483], [9.584, 0.939, 16.106], [4.401, 8.967, 18.152], [6.172, 6.379, 19.347], [2.758, 7.805, 17.906], [3.794, 7.124, 14.229], [2.331, 1.097, 16.074], [6.14, 4.943, 17.853], [5.49, 2.355, 17.52], [0.668, 3.073, 13.667], [5.215, 6.823, 15.799], [2.675, 5.547, 14.662], [6.004, 1.094, 15.964], [0.85, 3.824, 17.288], [2.264, 4.402, 12.905], [4.237, 4.932, 15.99], [7.866, 3.701, 17.862], [0.779, 10.193, 16.045], [0.652, 2.322, 15.623], [9.44, 7.663, 17.428], [7.924, 1.642, 11.93], [3.73, 9.279, 14.344], [7.96, 2.123, 16.421], [2.565, 2.473, 17.718]]}, "run_times": ["melt and quench of 2 cells with the learned potential PET-MAD, 64 runs (164 atoms): 2,241 to 4,167 s each on 4 vCPUs (AMD EPYC, Intel Xeon).", "r²SCAN relaxation, 127 runs (164 atoms): 98 to 1,196 s each on 16 vCPUs (AMD EPYC, Intel Xeon).", "HSE06 single point, 4 runs (164 atoms): 420 to 508 s each on 16 vCPUs (AMD EPYC)."]}